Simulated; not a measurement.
{"formula": "CePuAl4", "space_group": "F-43m", "property": "plasma frequency and Fermi velocity", "method": {"name": "r²SCAN", "program": "The DFT code and BoltzTraP2 26.3.1", "known_error": "In our tests on 28 metals, its plasma frequencies missed the measured ones by 13% in the median and were mostly too high, most of all in the magnets Fe and FeSn, at 1.7 and 2.6 times the measured."}, "notes": ["BoltzTraP2 interpolated the bands from 489 irreducible k-points. The sums over the Fermi surface are at 300 K, without spin–orbit coupling. The plasma frequency is Drude's, unscreened. All electrons are taken to have one mean free path λ, which isn't calculated. Correlations that make electrons heavier are left out.", "In reality an actinide's 5f bands are much changed by spin–orbit coupling and by correlation, which are left out, so these figures are only a rough guide wherever those bands reach the Fermi level.", "These are the figures of the magnetic order that is given, and can change much with that order.", "Where Ce's 4f states lie at the Fermi level, their correlation can make the real velocity and plasma frequency far lower.", "The remaining notes are on the crystal's structure and ground state.", "r²SCAN leaves the 4f electron of trivalent Ce at the Fermi level, which can make an insulator a metal. A partly filled 4f shell has several states in r²SCAN, and a calculation can end in one that is up to 0.1 eV per atom above the lowest.", "A partly filled 5f shell has several states in r²SCAN, and a calculation can end in one that is up to 0.1 eV per atom above the lowest, with another gap and another ranking of the magnetic orders. In our tests, r²SCAN's volumes for metals with moments on plutonium ran from 6% too small to 10% too large.", "The ground state's moments on plutonium are the spins alone, without the orbital moments that spin–orbit coupling brings. The real moments on plutonium, and their order, may be quite different, and in many such metals they vanish.", "DFT can miss strong correlation in the 5f bands of plutonium, so the real states at the Fermi level may be quite different.", "r²SCAN can give a metal moments that are too large, or that the real one lacks, and can choose the wrong order."], "caution": "The crystal's structure or ground state is in some doubt; see the notes after the results.", "values": {"plasma_frequency_eV": 3.53, "rms_fermi_velocity_1e5_m_per_s": 3.82, "resistivity_times_mean_free_path_1e-16_ohm_m2": 17.8, "spin_polarisation_of_current_percent": -53}, "structure": {"cell": {"a": 7.882}, "sites": [["Ce", "4a", 0, 0, 0], ["Pu", "4c", 0.25, 0.25, 0.25], ["Al", "16e", 0.6249, 0.6249, 0.6249]], "relaxed_in": "r²SCAN", "starting_structure": "a calculated one from the Alexandria database"}, "ground_state": {"method": "r²SCAN", "program": "dft", "energy_above_hull_meV_per_atom": 0, "magnetic_order": "ferromagnetic", "kind_of_order_is_decided_in_this_method": false}, "notes_on_the_results": {"notes": ["The mean plasma frequency is 1.71 eV for the majority spin and 3.09 eV for the minority spin, which add in squares. In these sums the two spins have 0.42 and 0.24 states per eV and atom, with root-mean-square velocities of 2.31 and 5.55 × 10⁵ m/s. With one relaxation time, the current's spin polarisation is 53%, in favour of the minority spin.", "The remaining notes are on the crystal's structure and ground state.", "The magnetic order is undecided, since an order that lay near or below parallel spins in rougher runs has no final run on this structure.", "A distortion to a lower symmetry strains the crystal by up to 0.9% and shifts atoms by up to 0.06 Å, which is averaged out in the structure that is given.", "Spin–orbit coupling takes the ground state's density of states at the Fermi level from 0.70 to 0.91 per eV per atom. So large a change may come from a sharp peak, and is then unreliable."]}, "run_times": {"this_property": ["r²SCAN single point with band energies, 5 runs (6 atoms, 9×9×9 k-mesh, spin-polarised): from 52 s (bands at 77 k-points) to 3.2 min (bands at 489 k-points) on 16 vCPUs (Intel Xeon), summing to 7.1 min.", "BoltzTraP2, band interpolation and Boltzmann transport, 3 runs (6 atoms, 13 bands): from 12 s (77 irreducible k-points) to 16 s (489 irreducible k-points) on 4 vCPUs (AMD EPYC), summing to 43 s.", "Together these used 1.9 vCPU-hours."]}}